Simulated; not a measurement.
{"formula": "Am2SnS5", "space_group": "Pbam", "property": "relaxed structure and formation energy", "method": {"name": "r²SCAN", "program": "dft", "known_error": "On compounds of Pa to Cm in our tests, with or without rVV10, it missed over 50 measured formation enthalpies by 0.07 to 0.08 eV per atom and 147 volumes by 2.2% on average."}, "notes": ["DFT took every step of the relaxation. No distortion of lower symmetry was looked for, except any that an order of spins or orbitals brings, so the crystal may be unstable against one.", "The values with spin–orbit coupling rest on a further run, with no atom moved and the spins started along c. All the others leave it out. With Pa to Cm we haven't tested the coupling's effect on the formation energy against measurement, and it can differ much between functionals and between programs.", "The hull is built from a list of measured and predicted phases of these elements, in the same method. Most of those were relaxed by a learned potential and then loosely by DFT, which in a few left the potential's cell as it was.", "In our tests the cohesive energies of Th to Cm missed by up to 1 eV per atom.", "The density takes Am's mass number as 243.", "The states at the Fermi level are averaged over about 0.1 eV.", "A label such as S1 counts that element's sites, in the structure's order.", "Nearly all the compounds of Am from which the hull is built are copies of like elements' compounds, so a missing competing phase is likelier than usual.", "A partly filled 5f shell has several states in r²SCAN, and a calculation can end in one that is up to 0.1 eV per atom above the lowest, with another gap and another ranking of the magnetic orders. In our tests against measurement, r²SCAN bound trivalent americium too weakly, by about 0.8 eV for each Am atom, and tetravalent by 0.4. So it can make americium divalent where it really isn't.", "The moments on americium are the spins alone, without the orbital moment. In trivalent americium, the usual kind, the orbital moment cancels the spin, so americium may really have no moment.", "Americium has no stable isotope, so this crystal is radioactive.", "r²SCAN puts the filled 5f levels of americium too high and the empty ones too low, which can close a gap, and then makes its magnetic order unreliable.", "r²SCAN can give a metal moments that are too large, or that the real one lacks, and can choose the wrong order."], "caution": "Some of these results are doubtful; see the notes after them.", "structure": {"cell": {"a": 7.762, "b": 11.187, "c": 3.94}, "sites": [["Am", "4g", 0.07, 0.3318, 0], ["Sn", "2b", 0, 0, 0.5], ["S", "2d", 0, 0.5, 0.5], ["S", "4g", 0.191, 0.0733, 0], ["S", "4h", 0.1451, 0.798, 0.5]], "relaxed_in": "r²SCAN", "before_relaxation": {"source": "a guess, made by putting other elements into another crystal's structure, with its cell estimated from like compounds, by learned potentials and a fit to DFT's volumes", "space_group": "Pbam", "cell": {"a": 7.849, "b": 11.399, "c": 3.842}, "sites": [["Am", "4g", 0.0349, 0.327, 0], ["Sn", "2b", 0, 0, 0.5], ["S", "2d", 0, 0.5, 0.5], ["S", "4g", 0.1705, 0.0914, 0], ["S", "4h", 0.1712, 0.806, 0.5]]}}, "values": {"formation_energy_eV_per_atom": -1.429, "energy_above_hull_meV_per_atom": 10, "cohesive_energy_eV_per_atom": 4.26, "band_gap_eV": 0.0, "states_at_fermi_level_per_eV_per_atom": 0.68, "unenhanced_sommerfeld_coefficient_mJ_per_K2_per_mol_of_atoms": 1.59, "density_g_per_cm3": 7.43, "volume_Å3_per_atom": 21.39, "magnetic_order": "ferromagnetic", "kind_of_order_is_decided_in_this_method": true, "net_moment_μB_per_formula_unit": 12.0, "formation_energy_with_spin_orbit_eV_per_atom": -1.457, "band_gap_with_spin_orbit_eV": 0.0, "states_at_fermi_level_with_spin_orbit_per_eV_per_atom": 0.88, "dimensions_of_bonding": 3, "is_polar": false, "nearest_neighbours_Å": {"Sn–S": 2.52, "Am–S": 2.78}, "neighbours": {"Am": "9 S at 2.78 to 3.28 Å", "Sn": "6 S (2 at 2.52 and 4 at 2.60 Å) [SnS₆ octahedron, angles 81 to 99°]", "S1": "4 Am at 2.78 Å", "S2": "2 Sn at 2.60 Å (99° apart) and 3 Am (1 at 3.04, 1 at 3.13 and 1 at 3.28 Å)", "S3": "1 Sn at 2.52 Å and 4 Am (2 at 2.96 and 2 at 2.99 Å)"}, "shortest_distances_of_other_pairs_Å": {"Am–Am": 3.92, "Sn–Sn": 3.94}, "lowest_mixture_of_other_formulas": [{"formula": "Am3S4", "space_group": "I-43d", "share_of_atoms": 0.412, "formation_energy_eV_per_atom": -2.149, "structure_is_by_analogy": true}, {"formula": "SnS2", "space_group": "P-3m1", "share_of_atoms": 0.375, "formation_energy_eV_per_atom": -0.492, "structure_is_from": "the Materials Project"}, {"formula": "Am10S19", "space_group": "P4_2/n", "share_of_atoms": 0.213, "formation_energy_eV_per_atom": -1.735, "structure_is_by_analogy": true}], "energy_above_that_mixture_meV_per_atom": 10}, "notes_on_the_results": {"notes": ["Through its 9 S, Am shares faces with 5 Am, edges with 4 Sn, and corners with 8 Am and 2 Sn. Through its 6 S, Sn shares edges with 8 Am and 2 Sn, and corners with 4 Am.", "The formation energy is relative to distorted double hcp Am (antiferromagnetic in r²SCAN, unlike the real metal), grey Sn and orthorhombic S₈.", "Another structure of this formula, one built by analogy with a form of Sr₂SnS₅, in space group P2_12_12, lies 43 meV per atom above the crystal.", "Spin–orbit coupling's change in the states at the Fermi level is so large that it may come from a sharp peak in the density of states, and is then unreliable."]}, "run_times": {"relaxation_and_ground_state": ["r²SCAN single point (16 atoms, 24 k-points, spin-polarised): 50 s on 4 vCPUs (AMD EPYC).", "r²SCAN single point, 17 runs (spin-polarised): from 19 s (16 atoms, 144 k-points, light settings) to 4.0 min (32 atoms, 168 k-points) on 16 vCPUs, summing to 23 min.", "r²SCAN relaxation, 2 runs (spin-polarised): 3.4 min (16 atoms, 120 k-points, 9 steps) and 11 min (32 atoms, 168 k-points, 5 steps) on 16 vCPUs (Intel Xeon).", "r²SCAN single point with band energies, 3 runs (16 atoms, 270 k-points, spin-polarised): from 79 s (bands at 7 k-points) to 95 s (bands at 11 k-points) on 16 vCPUs, summing to 4.3 min.", "r²SCAN single point with density of states (16 atoms, 72 k-points, 576-point k-mesh for the density of states, spin-polarised): 54 s on 16 vCPUs (Intel Xeon).", "r²SCAN+SOC single point with density of states (16 atoms, 72 k-points, 576-point k-mesh for the density of states): 9.1 min on 16 vCPUs (Intel Xeon).", "Together these used 14 vCPU-hours."]}}